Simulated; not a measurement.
{"formula": "MgMnVF6", "space_group": "P4_2nm", "property": "electronic permittivity and Born charges", "method": {"name": "HSE06 perturbation theory, with the ions held, on the structure from r²SCAN+U (U = 1.7 eV on Mn and 1 eV on V), in its magnetic order", "program": "dft", "known_error": "In our tests of HSE06 on 15 magnetic insulators, beside four in which it gave no value or didn't finish, the electronic permittivity was typically 6% from the measured one, and no crystal's mean error was much over 10%, except in two compounds of Eu, whose values were 20 and 51% too high."}, "notes": ["The indices and the reflectance, at normal incidence, hold well below the gap and above the vibrations, and the polarisability is by Clausius and Mossotti's relation. A single permittivity is a mean over directions, and the single index and the reflectance follow from the mean electronic permittivity. The principal indices are listed lowest first, and the birefringence is their spread.", "Tensors have x along a and y in the plane of a and b, and a Born tensor is that of the atom at its site's listed position, with a row for each direction of the field. An element's sites are numbered in the structure's order.", "The structure's stability wasn't tested in HSE06.", "The remaining notes are on the crystal's structure and ground state.", "In our tests on five chlorides and bromides, the gap in r²SCAN with a U was up to 1.5 eV too narrow. We have tested no fluoride, whose gap may be several eV too narrow.", "r²SCAN+U can choose the wrong magnetic order, or give one to a crystal that really has none."], "structure": {"cell": {"a": 4.783, "c": 9.566}, "sites": [["Mg", "2a", 0, 0, 0], ["Mn", "2a", 0, 0, 0.3334], ["V", "2a", 0, 0, 0.6658], ["F", "4c", 0.1897, 0.1897, 0.8395], ["F", "4c", 0.1932, 0.1932, 0.1576], ["F", "4c", 0.2057, 0.2057, 0.5018]], "relaxed_in": "r²SCAN+U (U = 1.7 eV on Mn and 1 eV on V)", "starting_structure": "a calculated one from the Alexandria database"}, "values": {"electronic_permittivity": 2.2, "refractive_index": 1.48, "principal_refractive_indices": [1.476, 1.476, 1.503], "birefringence": 0.027, "reflectance_below_the_gap": 0.038, "electronic_polarisability_Å3_per_formula_unit": 7.48, "electronic_permittivity_tensor": [[2.18, 0, 0], [0, 2.18, 0], [0, 0, 2.26]], "born_charges_e": [{"site": "Mg", "mean": 2.12, "tensor": [[2.08, -0.1, 0], [-0.1, 2.08, 0], [0, 0, 2.2]]}, {"site": "Mn", "mean": 2.35, "tensor": [[2.26, -0.14, 0], [-0.14, 2.26, 0], [0, 0, 2.53]]}, {"site": "V", "mean": 2.04, "tensor": [[1.98, -0.16, 0], [-0.16, 1.98, 0], [0, 0, 2.18]]}, {"site": "F1", "mean": -1.09, "tensor": [[-1.06, -0.38, -0.11], [-0.38, -1.06, -0.11], [-0.12, -0.12, -1.14]]}, {"site": "F2", "mean": -1.09, "tensor": [[-1.11, -0.42, 0.07], [-0.42, -1.11, 0.07], [0.06, 0.06, -1.06]]}, {"site": "F3", "mean": -1.08, "tensor": [[-0.99, -0.32, 0.04], [-0.32, -0.99, 0.04], [0.05, 0.05, -1.25]]}]}, "ground_state": {"method": "r²SCAN+U", "program": "dft", "energy_above_hull_meV_per_atom": 5, "magnetic_order": "ferrimagnetic"}, "run_times": {"this_property": ["HSE06 single point (18 atoms, 18 k-points, spin-polarised): 28 s on 16 vCPUs (Intel Xeon).", "HSE06 DFPT permittivity and Born charges with their ground state (18 atoms, 18 k-points, further k-points of its own for the field's response, spin-polarised): 9.2 min on 16 vCPUs (Intel Xeon).", "Together these used 2.6 vCPU-hours."]}}